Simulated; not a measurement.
{"formula": "Si3N4", "space_group": "P31c", "property": "a dopant's or impurity's charge states, levels and formation energy", "of": {"defect": "Bi on Si's site", "site": ["Si", "6c", 0.082, 0.5124, 0]}, "series": ["Guests on Si's site in Si3N4 (P31c)", "Bi on Si's site in different crystals"], "results": {"r²SCAN": {"method": {"name": "r²SCAN supercell at one k-point, searched from several starting structures in PBEsol, corrected for its size, and set against HSE06's band edges, with the energies of the states that are stable or nearly so from a larger supercell of 168 atoms", "program": "VASP 6.6.1 for the supercells and the alignment of the band edges, and our DFT code for the host's permittivities, gap in HSE06 and competing phases, with our own scripts for the search, the relaxations and the size correction", "known_error": "As it's run here, 16 levels of single donors were 0.12 eV from measured ones on average, or 39% of their mean depth. It gave no value for 4 more, which may be the harder ones. The tests of the method as it's run here weren't blind: the calculation, and our rules for which values count, were refined after results on those cases had been seen, though nothing was fitted to them. With earlier builds and no larger supercell, a blind test missed our pass mark on 20 donors, whose depths were 0.15 eV from measured ones on average (75% of the mean depth). Localised holes have come out as much as 0.8 eV too deep, which for Zn in Ga₂O₃ was 108% of the measured depth. Formation energies were checked only for 8 interstitial 3d metals in Si, and were 0.43 eV (16%) from measured ones on average, and mostly too low.", "formation_energies": "They are VASP's, all lowered by 0.04 eV, which is our DFT code's difference from it on single points at a charge of −1, each with its own elements. That is because VASP's PAW files here are lighter. At a charge of −5 the shifted energy still lies about 0.16 eV above our DFT code's."}, "values": {"host_band_gap_in_HSE06_eV": 6.13, "stable_charges": [1, 0, -1, -3, -4, -5], "further_charges_may_be_stable": true, "transition_levels": [{"charges": "+1/0", "above_valence_band_eV": null, "below_conduction_band_eV": null}, {"charges": "0/-1", "rests_on": "the carrier's orbital in the distorted cell without it, which avoids self-interaction", "above_valence_band_eV": 2.53, "below_conduction_band_eV": 3.6, "kind": "hole localised at the defect"}, {"charges": "-1/-3", "above_valence_band_eV": 5.53, "below_conduction_band_eV": 0.6}, {"charges": "-3/-4", "above_valence_band_eV": 6.01, "below_conduction_band_eV": 0.12}, {"charges": "-4/-5", "above_valence_band_eV": 6.03, "below_conduction_band_eV": 0.1}], "formation_energy_with_fermi_level_at_valence_band_top_eV": {"+1": 4.58, "0": 6.19, "-1": 8.72, "-2": 14.26, "-3": 19.78, "-4": 25.78, "-5": 31.82}, "formation_energy_with_fermi_level_in_mid_gap_eV": 5.66, "growth_for_these_energies": {"favours_the_defect": "most", "chemical_potentials_from_elements_at_0_K_eV": {"Bi": 0.0, "Si": -1.6}, "in_equilibrium_with": ["elemental Bi", "N₂ gas at 1000 K and 1 bar"]}, "unpaired_electrons": {"+1": 0, "0": 1, "-1": 0, "-3": 0, "-4": 1, "-5": 0}, "capture_of_a_carrier": {"charge_before": 0, "captures": "electron", "zero_phonon_line_eV": 3.6, "relaxation_energy_eV": 0.9, "mean_phonon_energy_meV": 90, "huang_rhys_factor": 10.0, "classical_barrier_to_nonradiative_capture_eV": 2.04, "emission_peak_if_radiative_eV": 2.7, "emission_width_at_300_K_eV": 0.69}}, "bader_charges": {"method": "Bader's partition of r²SCAN's density in our DFT code, on VASP's structures and spins, in units of e. They are usually much smaller than formal charges.", "by_the_cell's_charge": {"+1": {"guest": 2.17, "atom_that_it_replaces": 3.21, "nearest_neighbours": [{"element": "N", "count": 4, "mean_charge": -2.0, "in_the_perfect_crystal": -2.41}]}, "−1": {"guest": 1.66, "atom_that_it_replaces": 3.21, "nearest_neighbours": [{"element": "N", "count": 4, "mean_charge": -2.23, "in_the_perfect_crystal": -2.41}]}, "−3": {"guest": 0.71, "atom_that_it_replaces": 3.21, "nearest_neighbours": [{"element": "N", "count": 3, "mean_charge": -2.28, "in_the_perfect_crystal": -2.41}]}, "−4": {"guest": 0.48, "atom_that_it_replaces": 3.21, "nearest_neighbours": [{"element": "Si", "count": 1, "mean_charge": 2.68, "in_the_perfect_crystal": 3.22}, {"element": "N", "count": 4, "mean_charge": -2.33, "in_the_perfect_crystal": -2.41}]}, "−5": {"guest": 0.15, "atom_that_it_replaces": 3.21, "nearest_neighbours": [{"element": "Si", "count": 3, "mean_charge": 2.9, "in_the_perfect_crystal": 3.21}, {"element": "N", "count": 4, "mean_charge": -2.36, "in_the_perfect_crystal": -2.41}]}}}, "second_code": {"method": "Our DFT code repeated the stable states in r²SCAN as single points on VASP's structures and spins, with its own PAW files and its own energies of the elements. It then searched each for a lower electronic state, with the spin free and the atoms held. The structures, the band edges, any change in a larger supercell and any hydrogen-like estimate are taken from the first calculation, so those aren't checked. For a localised carrier only the closed shell at its structure was repeated, since its energy is taken from that.", "levels_above_valence_band": {"(0/−1)": {"VASP_eV": 2.53, "dft_eV": 2.49, "difference_as_percent_of_the_gap": -0.8}, "(−1/−3)": {"VASP_eV": 5.53, "dft_eV": 5.5, "difference_as_percent_of_the_gap": -0.4}, "(−3/−4)": {"VASP_eV": 6.01, "dft_eV": 5.95, "difference_as_percent_of_the_gap": -0.9}, "(−4/−5)": {"VASP_eV": 6.03, "dft_eV": 5.98, "difference_as_percent_of_the_gap": -0.9}}, "formation_energy_from_the_elements_in_mid_gap": {"VASP_eV": 7.29, "dft_eV": 7.25, "difference_as_percent": -0.5}, "search_by_charge": {"+1": "It found no state more than 0.05 eV lower.", "−1": "It found no state more than 0.05 eV lower.", "−3": "It found no state more than 0.05 eV lower.", "−4": "It found no state more than 0.05 eV lower.", "−5": "It found no state more than 0.05 eV lower."}}, "g0w0": {"method": "Our DFT code ran G₀W₀ from r²SCAN, without spin–orbit coupling, on the host's own cell, with a k-mesh of 3×2×2, and on the defect's closed shells, with the supercell's 84 sites and one k-point. A closed shell's quasiparticle gives the level with the atoms held, and our own code corrects that for the cell's size, taking its charge as a point. VASP's energy of the relaxation that follows is added where an electron leaves, and subtracted where one arrives. A level that takes several electrons at once is the mean of its steps. These levels weren't converged in the cell's size or checked against measurements, and a d or f level can depend strongly on the functional from which G₀W₀ starts.", "host's_gap_eV": 6.94, "levels": {"(−1/−3)": {"r²SCAN's_level_as_percent_of_HSE06's_gap": 90, "G₀W₀'s_level_above_its_valence_band_eV": 5.81, "as_percent_of_its_gap": 84, "steps": [{"from_charge": -1, "to_charge": -2, "G₀W₀'s_level_with_the_atoms_held_eV": 6.92, "r²SCAN's_relaxation_energy_eV": 0.95, "change_in_a_larger_supercell_eV": -0.09}, {"from_charge": -3, "to_charge": -2, "G₀W₀'s_level_with_the_atoms_held_eV": 4.36, "r²SCAN's_relaxation_energy_eV": 1.48, "change_in_a_larger_supercell_eV": -0.09}]}, "(−3/−4)": {"r²SCAN's_level_as_percent_of_HSE06's_gap": 98, "G₀W₀'s_level_above_its_valence_band_eV": 6.5, "as_percent_of_its_gap": 94, "steps": [{"from_charge": -3, "to_charge": -4, "G₀W₀'s_level_with_the_atoms_held_eV": 7.6, "r²SCAN's_relaxation_energy_eV": 1.13, "change_in_a_larger_supercell_eV": 0.03}]}, "(−4/−5)": {"r²SCAN's_level_as_percent_of_HSE06's_gap": 98, "G₀W₀'s_level_above_its_valence_band_eV": 6.39, "as_percent_of_its_gap": 92, "steps": [{"from_charge": -5, "to_charge": -4, "G₀W₀'s_level_with_the_atoms_held_eV": 5.46, "r²SCAN's_relaxation_energy_eV": 0.84, "change_in_a_larger_supercell_eV": 0.09}]}}}}, "HSE06": {"method": {"name": "HSE06 supercell at one k-point, with the atoms relaxed from where r²SCAN left them after a search in PBEsol, and corrected for its size, with r²SCAN's changes of energy in a larger supercell of 168 atoms", "program": "Our DFT code, after the semilocal runs in VASP 6.6.1, with our own scripts for the search, the relaxations and the size correction", "known_error": "As it's run here, 19 levels of single donors were 0.10 eV from measured ones on average, or 32% of their mean depth. It gave no value for 1 more, which may be the harder ones. The tests of the method as it's run here weren't blind: the calculation, and our rules for which values count, were refined after results on those cases had been seen, though nothing was fitted to them. With an earlier build of VASP, no larger supercell and the atoms held, a blind test missed our pass mark on 20 donors, whose depths were 0.13 eV from measured ones on average (59% of the mean depth). It usually binds a localised hole less deeply than the study in r²SCAN does."}, "values": {"host_band_gap_eV": 6.13, "stable_charges": [1, -1, -3, -5], "further_charges_may_be_stable": true, "transition_levels": [{"charges": "+1/-1", "above_valence_band_eV": 2.15, "below_conduction_band_eV": 3.98}, {"charges": "-1/-3", "above_valence_band_eV": 5.36, "below_conduction_band_eV": 0.78}, {"charges": "-3/-5", "above_valence_band_eV": 5.89, "below_conduction_band_eV": 0.24}]}}, "DD-RSH-CAM": {"method": {"name": "DD-RSH-CAM supercell at one k-point, with the atoms relaxed from where r²SCAN left them after a search in PBEsol, and corrected for its size, with r²SCAN's changes of energy in a larger supercell of 168 atoms", "program": "Our DFT code, after the semilocal runs in VASP 6.6.1, with our own scripts for the search, the relaxations and the size correction", "known_error": "As it's run here, 20 levels of single donors were 0.15 eV from measured ones on average, or 50% of their mean depth, and mostly too deep. The tests of the method as it's run here weren't blind: the calculation, and our rules for which values count, were refined after results on those cases had been seen, though nothing was fitted to them. With an earlier build of VASP, no larger supercell and the atoms held, a blind test missed our pass mark on 17 donors, whose depths were 0.19 eV from measured ones on average (79% of the mean depth). Localised holes have come out over 1 eV too deep, which for Li in MgO is over 150% of the measured depth."}, "values": {"host_band_gap_eV": 7.26, "stable_charges": [1, -1, -3, -5], "further_charges_may_be_stable": true, "transition_levels": [{"charges": "+1/-1", "above_valence_band_eV": 2.94, "below_conduction_band_eV": 4.32}, {"charges": "-1/-3", "above_valence_band_eV": 6.08, "below_conduction_band_eV": 1.18}, {"charges": "-3/-5", "above_valence_band_eV": 6.57, "below_conduction_band_eV": 0.69}]}}}, "agreement": "The functionals r²SCAN, HSE06 and DD-RSH-CAM agree that this defect can turn positive (a donor level) or negative (an acceptor level), but not on its charges: in r²SCAN it is stable at a charge of +1, 0, −1, −3, −4 and −5; in HSE06 and DD-RSH-CAM at +1, −1, −3 and −5. A level counts here however deep it is, and needn't dope the crystal. Further charges may be stable in each. Of the levels that can be compared, (−1/−3) differs most: r²SCAN, HSE06 and DD-RSH-CAM put it 90%, 87% and 84% of the way up their gaps, and differ by 6% of the gap. Levels that aren't settled in r²SCAN are left out of this comparison, and may differ more. These results aren't independent: the hybrids start from r²SCAN's structures and spins, or from each other's, and try no other charge, and r²SCAN takes HSE06's band edges.", "formation_energy_from_the_elements_in_mid_gap": {"about": "The guest comes from its element at 0 K, and any atom that it replaces returns to its own, so no compound limits their chemical potentials. The Fermi level is in the middle of HSE06's gap, and each method has its own lowest charge there. The elements have r²SCAN's structures and magnetic orders in each method, but for weak moments and moves worth under 0.05 eV, and any change that r²SCAN found in a larger supercell is added in each. Unless it's noted otherwise, the r²SCAN and rev-vdW-DF2 values are VASP's, shifted by our DFT code's difference from it on single points in r²SCAN. The HSE06 value comes from the same code and supercells as its levels, with no dispersion forces. The rev-vdW-DF2 value comes from single points in VASP on r²SCAN's structures and spins, at each charge within 0.5 eV of the lowest in r²SCAN. HSE06's and rev-vdW-DF2's formation energies haven't been checked against measurements.", "r²SCAN": {"program": "VASP, shifted towards our DFT code", "charge": -1, "energy_eV": 7.25}, "HSE06": {"program": "our DFT code", "charge": -1, "energy_eV": 7.36, "by_charge_with_fermi_level_at_valence_band_top_eV": {"+1": 6.12, "−1": 10.43, "−3": 21.14, "−5": 32.91}}, "rev-vdW-DF2": {"program": "VASP, shifted towards our DFT code", "charge": -1, "energy_eV": 6.73}, "agreement": {"on_the_sign": "they agree", "spread_eV": 0.63, "spread_as_percent_of_the_mean_size": 9}}, "explaining_quantities": {"about": "These are for the first supercell, and the charges that came out stable, except those whose energy is only an estimate. Each functional relaxes from the last one's structure, and stops once it's predicted to gain under 8 meV more (16 in r²SCAN, after its first step), so distances may be a few hundredths of an Å off its own minimum, or still the last one's. One k-point can split bonds that should be equal, by as much as 6% for a soft centre in a narrow gap, and so a splitting of that size doesn't show a real distortion. A guest's move off its site may be false too. Orbitals are Kohn–Sham ones at the supercell's one k-point, which misses the band edges, and count from that functional's own valence-band top with no correction for the cell's charge, so they aren't transition levels. The nearest atoms needn't all be bonded.", "host_band_edges_on_r²SCAN's_structure_with_the_mean_potentials_aligned": {"r²SCAN": {"valence_band_top_eV": 0.0, "conduction_band_bottom_eV": 5.33}, "HSE06": {"valence_band_top_eV": -0.71, "conduction_band_bottom_eV": 5.42}}, "host_static_permittivity_in_r²SCAN_principal_values": [7.6, 7.8, 7.8], "r²SCAN": {"moments_and_shares": "within VASP's atomic spheres", "nearest_atoms_of_the_replaced_atom_Å": {"N": [1.73, 1.74, 1.74, 1.75]}, "by_charge": {"+1": {"no_atom_moved_in_this_functional": true, "nearest_atoms_Å": {"N": [2.02, 2.04, 2.06, 2.06]}, "guest_off_its_site_Å": 0.14, "largest_move_of_a_host_atom_Å": 0.41, "the_cell's_moment_μB": 0, "highest_filled_orbital": {"eV": -0.18, "percent_on_the_guest": 0}, "lowest_empty_orbital": {"eV": 2.09, "percent_on_the_guest": 30}}, "0": {"nearest_atoms_Å": {"N": [2.21, 2.21, 2.24, 2.57, 2.64]}, "guest_off_its_site_Å": 1.88, "largest_move_of_a_host_atom_Å": 0.29, "percent_of_the_trapped_carrier_on_the_guest": 0}, "-1": {"nearest_atoms_Å": {"N": [2.17, 2.19, 2.23, 2.59, 2.66]}, "guest_off_its_site_Å": 1.85, "largest_move_of_a_host_atom_Å": 0.27, "the_cell's_moment_μB": 0, "highest_filled_orbital": {"eV": 1.24, "percent_on_the_guest": 0}, "lowest_empty_orbital": {"eV": 4.93, "percent_on_the_guest": 56}}, "-3": {"nearest_atoms_Å": {"N": [2.24, 2.38, 2.66, 2.82]}, "guest_off_its_site_Å": 1.96, "largest_move_of_a_host_atom_Å": 1.14, "the_cell's_moment_μB": 0, "highest_filled_orbital": {"eV": 2.8, "percent_on_the_guest": 60}, "lowest_empty_orbital": {"eV": 4.7, "percent_on_the_guest": 48}}, "-4": {"nearest_atoms_Å": {"N": [2.36, 2.44, 2.82, 2.87, 2.95], "Si": [2.63, 2.91]}, "guest_off_its_site_Å": 1.95, "largest_move_of_a_host_atom_Å": 1.23, "the_cell's_moment_μB": 1, "moment_on_the_guest_μB": 0.31, "highest_filled_orbital": {"eV": 3.36, "percent_on_the_guest": 44}, "lowest_empty_orbital": {"eV": 4.34, "percent_on_the_guest": 50}}, "-5": {"nearest_atoms_Å": {"N": [2.45, 2.6, 2.89, 2.97, 2.99, 3.05], "Si": [2.57, 2.84, 2.97]}, "guest_off_its_site_Å": 2.0, "largest_move_of_a_host_atom_Å": 1.25, "the_cell's_moment_μB": 0, "highest_filled_orbital": {"eV": 2.94, "percent_on_the_guest": 50}, "lowest_empty_orbital": {"eV": 4.62, "percent_on_the_guest": 51}}}}, "HSE06": {"moments_and_shares": "Hirshfeld's and Voronoi's, in our DFT code", "nearest_atoms_of_the_replaced_atom_Å": {"N": [1.73, 1.74, 1.74, 1.75]}, "by_charge": {"+1": {"nearest_atoms_Å": {"N": [1.99, 2.01, 2.03, 2.03]}, "guest_off_its_site_Å": 0.12, "largest_move_of_a_host_atom_Å": 0.36, "the_cell's_moment_μB": 0, "highest_filled_orbital": {"eV": -0.19, "percent_on_the_guest": 0}, "lowest_empty_orbital": {"eV": 3.35, "percent_on_the_guest": 26}}, "-1": {"nearest_atoms_Å": {"N": [2.16, 2.17, 2.2, 2.6, 2.67]}, "guest_off_its_site_Å": 1.83, "largest_move_of_a_host_atom_Å": 0.26, "the_cell's_moment_μB": 0, "highest_filled_orbital": {"eV": 1.19, "percent_on_the_guest": 0}, "lowest_empty_orbital": {"eV": 5.79, "percent_on_the_guest": 31}}, "-3": {"nearest_atoms_Å": {"N": [2.22, 2.35, 2.67, 2.82]}, "guest_off_its_site_Å": 1.95, "largest_move_of_a_host_atom_Å": 1.14, "the_cell's_moment_μB": 0, "highest_filled_orbital": {"eV": 3.04, "percent_on_the_guest": 41}, "lowest_empty_orbital": {"eV": 5.6, "percent_on_the_guest": 26}}, "-5": {"nearest_atoms_Å": {"N": [2.41, 2.61, 2.9, 2.95], "Si": [2.56, 2.84, 2.98]}, "guest_off_its_site_Å": 1.97, "largest_move_of_a_host_atom_Å": 1.26, "the_cell's_moment_μB": 0, "highest_filled_orbital": {"eV": 3.24, "percent_on_the_guest": 33}, "lowest_empty_orbital": {"eV": 5.53, "percent_on_the_guest": 28}}}}, "DD-RSH-CAM": {"moments_and_shares": "Hirshfeld's and Voronoi's, in our DFT code", "nearest_atoms_of_the_replaced_atom_Å": {"N": [1.73, 1.74, 1.74, 1.75]}, "by_charge": {"+1": {"nearest_atoms_Å": {"N": [1.99, 2.01, 2.03, 2.03]}, "guest_off_its_site_Å": 0.11, "largest_move_of_a_host_atom_Å": 0.35, "the_cell's_moment_μB": 0, "highest_filled_orbital": {"eV": -0.2, "percent_on_the_guest": 0}, "lowest_empty_orbital": {"eV": 4.62, "percent_on_the_guest": 27}}, "-1": {"nearest_atoms_Å": {"N": [2.16, 2.16, 2.19, 2.62, 2.68]}, "guest_off_its_site_Å": 1.79, "largest_move_of_a_host_atom_Å": 0.27, "the_cell's_moment_μB": 0, "highest_filled_orbital": {"eV": 1.22, "percent_on_the_guest": 0}, "lowest_empty_orbital": {"eV": 6.93, "percent_on_the_guest": 30}}, "-3": {"nearest_atoms_Å": {"N": [2.21, 2.33, 2.69, 2.85]}, "guest_off_its_site_Å": 1.9, "largest_move_of_a_host_atom_Å": 1.15, "the_cell's_moment_μB": 0, "highest_filled_orbital": {"eV": 3.33, "percent_on_the_guest": 42}, "lowest_empty_orbital": {"eV": 6.72, "percent_on_the_guest": 26}}, "-5": {"nearest_atoms_Å": {"N": [2.4, 2.62, 2.92, 2.94], "Si": [2.56, 2.85, 2.98]}, "guest_off_its_site_Å": 1.94, "largest_move_of_a_host_atom_Å": 1.27, "the_cell's_moment_μB": 0, "highest_filled_orbital": {"eV": 3.52, "percent_on_the_guest": 35}, "lowest_empty_orbital": {"eV": 6.64, "percent_on_the_guest": 28}}}}}, "structure": {"host": {"relaxed_in": "r²SCAN", "relaxed_by": "our DFT code", "cell": {"a": 7.753, "c": 5.62}, "sites": [["Si", "6c", 0.082, 0.5124, 0], ["Si", "6c", 0.0863, 0.8328, 0.2922], ["N", "2a", 0, 0, 0.2929], ["N", "2b", "1/3", "2/3", 0.9444], ["N", "6c", 0.0034, 0.6852, 0.0387], ["N", "6c", 0.0456, 0.3902, 0.2727]], "starting_structure": "a calculated one from the Materials Project"}, "defect_in_r²SCAN": {"supercell_vectors_Å": [[3.876, -6.714, 5.62], [-7.753, 0.0, 5.62], [-3.876, -6.714, -5.62]], "the_16_nearest_atoms_from_the_guest_by_charge_Å": {"+1": [["N", -0.44, -1.3, -1.48], ["N", 1.54, 1.3, -0.35], ["N", -1.5, 1.37, 0.33], ["N", 0.21, -0.85, 1.87], ["N", 2.43, -1.19, 0.29], ["Si", 1.69, -1.72, 1.8], ["Si", 2.99, 0.46, 0.09], ["N", -1.33, 1.17, -2.49], ["Si", -2.31, 1.7, -1.13], ["Si", -1.06, -0.51, -2.89], ["Si", 1.14, 2.92, 0.1], ["Si", -1.28, 2.28, 1.76], ["Si", -1.02, -0.46, 3.0], ["Si", -0.33, -2.98, -1.14], ["N", 0.28, 3.03, 1.61], ["N", -1.13, -3.38, 0.32]], "0": [["N", 1.38, -0.4, -1.67], ["N", 0.32, 2.19, -0.04], ["N", 1.71, -0.05, 1.45], ["N", -0.87, -0.3, 2.4], ["N", 0.55, -2.58, -0.05], ["Si", 0.73, 0.36, 2.75], ["Si", 1.4, -2.09, -1.52], ["N", -2.01, 1.56, -1.51], ["Si", -0.55, 2.55, -1.44], ["Si", 0.73, 0.33, -3.07], ["N", -1.9, -2.25, -1.5], ["Si", -1.11, -3.13, -0.23], ["Si", 0.43, 3.04, 1.41], ["N", -2.55, 1.83, 1.31], ["Si", -3.19, 1.29, -0.24], ["N", -0.87, -0.33, -3.35]], "-1": [["N", 0.16, 2.16, 0.0], ["N", 1.34, -0.43, -1.69], ["N", 1.66, -0.09, 1.48], ["N", -0.92, -0.31, 2.4], ["N", 0.51, -2.61, -0.04], ["Si", 0.68, 0.36, 2.76], ["Si", 1.36, -2.11, -1.52], ["Si", -0.6, 2.54, -1.43], ["N", -2.07, 1.55, -1.52], ["Si", 0.7, 0.32, -3.06], ["N", -1.94, -2.26, -1.51], ["Si", -1.15, -3.14, -0.23], ["Si", 0.4, 3.04, 1.41], ["N", -2.62, 1.82, 1.32], ["N", -0.9, -0.34, -3.35], ["Si", -3.23, 1.28, -0.23]], "-3": [["N", 0.28, 2.21, 0.16], ["N", 1.79, -0.07, 1.57], ["N", 0.67, -2.57, 0.09], ["N", -1.93, 1.55, -1.35], ["N", -0.74, -0.28, 2.73], ["Si", -0.46, 2.55, -1.28], ["Si", 1.52, -2.02, -1.42], ["Si", 0.83, 0.38, 2.85], ["N", 2.03, -0.61, -2.2], ["Si", 0.83, 0.35, -2.94], ["N", -1.83, -2.21, -1.33], ["Si", -1.01, -3.07, -0.06], ["Si", -3.09, 1.24, -0.04], ["N", -0.78, -0.33, -3.22], ["N", 0.39, 2.04, -2.71], ["N", -2.5, 1.86, 1.5]], "-4": [["N", 0.28, 2.33, 0.25], ["N", 1.77, 0.08, 1.68], ["Si", 1.45, -1.79, -1.26], ["N", 0.63, -2.74, 0.19], ["N", -0.8, -0.17, 2.75], ["Si", -0.5, 2.61, -1.18], ["N", -2.03, 1.71, -1.29], ["Si", 0.8, 0.48, -2.86], ["N", 2.02, -0.49, -2.19], ["Si", 0.77, 0.49, 2.93], ["N", -1.89, -2.13, -1.22], ["N", -0.82, -0.24, -3.08], ["Si", -1.06, -3.03, 0.04], ["Si", -3.15, 1.35, 0.03], ["N", 0.34, 2.17, -2.64], ["Si", -1.05, -1.94, -2.78]], "-5": [["N", 1.75, 0.19, 1.7], ["Si", 1.44, -1.76, -1.18], ["N", 0.31, 2.56, 0.32], ["Si", 0.81, 0.59, -2.66], ["N", -0.82, -0.04, 2.77], ["N", 2.04, -0.44, -2.11], ["Si", -0.5, 2.72, -1.08], ["N", -2.04, 1.83, -1.2], ["N", -1.92, -2.05, -1.18], ["N", 0.7, -2.98, 0.18], ["Si", -1.06, -2.89, 0.09], ["N", -0.81, -0.14, -2.98], ["Si", 0.75, 0.63, 2.95], ["Si", -1.05, -1.83, -2.71], ["N", 0.34, 2.3, -2.56], ["Si", -3.17, 1.47, 0.09]]}}}, "notes": {"on all the methods": ["Charges from +1 to −5 were calculated, in a supercell of 84 atoms whose images lie 9.6 Å apart. There, at one mean-value k-point, away from Γ, VASP relaxed 170 defect structures with PBEsol, and then, with r²SCAN, the best at each charge that the defect held. A relaxation stops, often at its first step in the second functional, once it is predicted to gain under 4 meV more in the first or 8 meV in the second (16 after its first step), and that gain is counted. One that runs out of steps may have up to 50 meV left. The size correction (after Kumagai and Oba) uses a static permittivity of 7.6 to 7.8 by axis. Of the structures in PBEsol, 76 began from random distortions on the reported site, at charges of +1, 0, −1, −2, −3, −4 and −5. Where PBEsol left other forms near the best there, the lowest few were relaxed in r²SCAN too. Last, eight in PBEsol began from the best structure of a nearby charge. That stage found no clearly lower state that is counted. Each of two sites of Si had its own search through the charges. The numbers here are for the site Si1, on which the defect costs least in PBEsol at a charge of +1.", "The levels on the other site are only for information, and are from r²SCAN's energies in the first supercell, counted from HSE06's valence-band top. On Si2 it costs 1.43 eV more in mid-gap, and has (+1/0) unsettled at 2.17 eV; (0/−1) at 2.92 eV; (−1/−3) at 5.01 eV; (−3/−5) at 6.05 eV.", "Only the nearest neighbours are listed, so longer bonds may be left out.", "An element's sites are numbered in the order in which the structure lists them.", "Every value leaves out spin–orbit coupling, which in r²SCAN hardly changes the host's gap.", "The host was relaxed with its symmetry kept. On a coarser k-mesh that both codes took, VASP's gap with the supercell's PAW files differs from our DFT code's in HSE06 by +0.006 eV (+0.1%), and in DD-RSH-CAM by +0.043 eV (+0.6%). The conduction-band bottom is set by our DFT code's gap, so depths below it from VASP's cells would change by as much against VASP's own.", "DD-RSH-CAM's share of exact exchange comes from the electronic permittivity in r²SCAN, and wasn't made self-consistent. Fitted to the screening in the random-phase approximation on r²SCAN's bands, its inverse range is 1.46 Å⁻¹.", "The search can still miss a lower structure. In 91 settled defects of a random sample, twelve further random starting structures at each charge that they held lowered the least energy at some Fermi level by over 0.1 eV in 11, in r²SCAN's first supercell. The median of those falls was 0.4 eV (17% of the gap), and the largest 1.9 eV. Counting unstable charges too, 27 of 424 states fell by over 0.1 eV. This record's values include no such further random structures.", "To scale any error here, 0.1 eV is 1.6% of this crystal's gap in HSE06. The tests and other runs of ours that the methods' notes cite mostly used earlier builds of the programs."], "on r²SCAN": ["Aligned by the mean electrostatic potential, HSE06's valence-band top lies 0.71 eV below r²SCAN's, and its conduction-band bottom 0.09 eV above r²SCAN's, whose gap is 5.33 eV with the supercell's settings. Unless it is said below, a deep level stays put while those edges move, so its depth changes by that edge's shift.", "With r²SCAN, VASP also relaxed the states that are stable or nearly so in a larger supercell, of 168 atoms whose images lie 13.4 Å apart, and corrected them likewise. That changed their energies by −0.03 eV at +1, −0.01 eV at 0, 0.00 eV at 0 with the hole trapped, −0.04 eV at −1, −0.13 eV at −2, −0.22 eV at −3, −0.20 eV at −4 and −0.11 eV at −5. The results include those changes, while the structures and the relaxation that follows a capture are the first cell's. Any other charge takes the change of the nearest one that was repeated without a trapped carrier. Counting from the valence-band top, the first cell alone gave (+1/0) unsettled at 1.58 eV; (0/−1) at 2.57 eV; (−1/−3) at 5.62 eV; (−3/−5) at 5.96 eV.", "The level (+1/0) isn't settled, since if the localised hole comes out too deep, it comes out too near the valence band. The crossing (+1/−1) doesn't depend on that, and lies 2.07 eV above the valence-band top. At the level (0/−1) the hole is localised on a single N (one with 2 Si neighbours). Its energy is taken from the orbital that it empties, in the distorted cell with that orbital filled, since r²SCAN would spread it out, and moves with the valence-band top from r²SCAN to HSE06. The level (−1/−3) takes more than one electron at once, but there the charge −2 lies 0.01 eV higher, so near that a negative U isn't shown.", "At a charge of +1, it has 4 N at 2.02 to 2.06 Å, where Si had 4 N at 1.74 Å. At a charge of −1, it has 4 N at 2.17 to 2.59 Å, where Si had 4 N at 1.74 Å (of which 1 N is now 3.67 Å away), and lies 1.8 Å off the site. At a charge of −3, it has 3 N at 2.24 to 2.66 Å, where Si had 4 N at 1.74 Å (of which 2 N are now 3.05 to 3.76 Å away), and lies 2.0 Å off the site, and one N atom has moved 1.1 Å away from the defect's site. At a charge of −4, with one unpaired electron and 45% of the atoms' spin on one Bi, it has 4 N at 2.36 to 2.87 Å and 1 Si at 2.63 Å, where Si had 4 N at 1.74 Å (of which 2 N are now 3.02 to 3.77 Å away), and lies 1.9 Å off the site, and one N atom has moved 1.2 Å away from the defect's site. At a charge of −5, it has 4 N at 2.45 to 2.97 Å and 3 Si at 2.57 to 2.97 Å, where Si had 4 N at 1.74 Å and 2 Si at 2.95 to 3.02 Å (of which 1 N is now 3.82 Å away), and lies 2.0 Å off the site, and one N atom has moved 1.3 Å away from the defect's site. At a charge of 0 the defect has the localised hole. 74% of its orbital is on one N, with 10% on another N nearby. The first N's 2 bonds to Si, of 1.63 Å, lengthen by 0.06 Å.", "At a charge of 0 the defect can capture an electron from the conduction-band bottom, which frees 3.60 eV. The atoms then move, by 1.3 amu^½ Å in mass-weighted distance, and give 0.90 eV to phonons, so the emission peaks at 2.70 eV. Of that relaxation, 0.23 eV is the correction for the cell's size, mostly for the ions' polarisation beyond it. The motion and its forces are only those within the cell. By the forces that set off that motion, the phonons' mean energy is 90 meV, and so the Huang–Rhys factor is 10.0. That makes the band 0.67 eV wide at half its height in the cold, and 0.69 eV at 300 K. The two states' parabolas cross 2.0 eV up, which is the classical barrier to capture without light. Any error in HSE06's gap passes into these energies. Stiff modes rule the phonons' mean energy, so the Huang–Rhys factor is a lower bound. The electron is taken from its band's edge, though by this method it first traps itself in this crystal, by 0.35 eV, which would lower the zero-phonon line by as much. In our tests of an earlier version of this method in GaN, emission peaks were 0.15 to 0.9 eV too low, or 4 to 26% of its gap.", "Spin–orbit coupling is left out, and could move a level in the 6p shell of Bi by half an eV or more, though hardly one in its 6s shell. That near the conduction-band bottom, and at so high a charge, (−3/−4) and (−4/−5) may not lie in the gap at all, given the error of the correction for the cell's size. At a charge of −5 the correction for the cell's size is 4.8 eV. It takes the charge as a point, and hasn't been tested here at so high a charge, so what rests on that state is less sure than usual. The search stops at a charge of −5, though the defect may have room for more electrons. So a level may be missing, and the formation energy too high where the Fermi level is high.", "By this method a hole also traps itself in the perfect crystal, by perhaps 0.29 eV, so no more than the rest of its depth binds it to the defect.", "These numbers aren't settled, and are only for information. Counted from the valence-band top, the runs put the level (+1/0) at 1.60 eV.", "N₂ is taken as no richer than at 1000 K and 1 bar, and all else is at 0 K.", "The supercell's shape and volume were held, and the strain around this Bi reaches its images, so the formation energies may be too high or too low.", "The size correction reaches 4.8 eV in the first supercell, so the energy at a charge of −3, −4 and −5 is less sure. The charge 0 may not be stable, since its hole moves with a band edge that may lie far beyond HSE06's. By this method, the last electron at a charge of −4 and −5 is bound hardly more deeply, if at all, than one that traps itself in the perfect crystal, which gains 0.35 eV with its self-interaction avoided. So it may belong or pass to the host, and those charges may not be stable. The charge −4 is stable by only 0.01 eV, which is within this method's error, so it may not be stable at all. HSE06 often makes so wide a gap too narrow, by a few tenths of an eV or, in the widest, by over 2 eV, so levels may lie further from one edge or both than is given, and one just inside the true gap may be missed. The edges' error also passes into the formation energies of charged states, and of those with a shallow or localised carrier.", "The chemical potentials rest on energies at 0 K in r²SCAN, by our DFT code, of the elements, the host and any competing phases, each relaxed within its symmetry and searched for lower magnetic states in small cells. Those phases were picked from lists of known and predicted crystals by earlier calculations and learned potentials' estimates, so one may have been missed. Unmeasured cells that seem to be only the host with a little of the guest weren't counted.", "At a charge of −3 and −5 it has moved so far that it is really an interstitial beside a vacancy."], "on HSE06": ["Our DFT code then relaxed the perfect cell and eight of the defect's structures in HSE06, on the same lattice. The perfect cell's atoms moved by up to 0.01 Å, which gained 0.01 eV, and the defect's structures were given the same moves beforehand. The valence-band top and the gap of 6.13 eV are HSE06's by our DFT code for the crystal's own cell, whose atoms were relaxed likewise, but on a k-mesh and with its symmetry kept. That hardly changed the gap.", "At each structure's end our DFT code searched for a lower electronic state, with the net spin free. The atoms were held in that search, so it can miss a state that is lower only once they have moved. For the states that count it found none more than 0.03 eV lower.", "With r²SCAN, VASP also relaxed the states that are stable or nearly so in a larger supercell, of 168 atoms whose images lie 13.4 Å apart, and corrected them likewise. That changed their energies by −0.03 eV at +1, 0.00 eV at 0, −0.04 eV at −1, −0.13 eV at −2, −0.22 eV at −3, −0.20 eV at −4 and −0.11 eV at −5. HSE06 wasn't run in that cell, and its energies at those charges are given the same changes. Any other charge takes the change of the nearest one that was repeated without a trapped carrier. Where its own hole is spread and not trapped, that state takes the change of the one without it.", "As the Fermi level rises through the gap, the defect's charge goes from +1 to −1, then −3, then −5. (+1/−1) lies 2.15 eV above the valence-band top and 3.98 eV below the conduction-band bottom. It takes more than one electron at once, but there the charge 0 lies 0.05 eV higher, so near that a negative U isn't shown. (−1/−3) lies 5.36 eV above the valence-band top and 0.78 eV below the conduction-band bottom. It takes more than one electron at once (negative U), and there the charge −2 lies 0.11 eV higher. (−3/−5) lies 5.89 eV above the valence-band top and 0.24 eV below the conduction-band bottom. It takes more than one electron at once, but there the charge −4 lies 0.07 eV higher, so near that a negative U isn't shown.", "Counting from the valence-band top, the study from r²SCAN's energies, in the same gap, has (+1/0) unsettled at 1.60 eV; (0/−1) at 2.53 eV; (−1/−3) at 5.53 eV; (−3/−4) at 6.01 eV; (−4/−5) at 6.03 eV. That study's energy at a charge of 0 isn't plain r²SCAN's, whose self-interaction tends to spread a carrier. The trapped hole's energy is taken from its orbital, as calculated in the same structure without that carrier.", "At a charge of +1, it has 4 N at 1.99 to 2.03 Å, where Si had 4 N at 1.74 Å. At a charge of −1, it has 4 N at 2.16 to 2.60 Å, where Si had 4 N at 1.74 Å (of which 1 N is now 3.65 Å away), and lies 1.8 Å off the site. At a charge of −3, it has 3 N at 2.22 to 2.67 Å, where Si had 4 N at 1.74 Å (of which 2 N are now 3.06 to 3.74 Å away), and lies 1.9 Å off the site, and one N atom has moved 1.1 Å away from the defect's site. At a charge of −5, it has 3 N at 2.41 to 2.90 Å and 2 Si at 2.56 to 2.84 Å, where Si had 4 N at 1.74 Å and 1 Si at 3.02 Å (of which 2 N are now 2.95 to 3.79 Å away), and lies 2.0 Å off the site, and one N atom has moved 1.3 Å away from the defect's site.", "The defect's own relaxation in HSE06 gained 0.05 eV at +1, 0.01 eV at 0, 0.01 eV at −1, 0.02 eV at −2, 0.02 eV at −3, 0.01 eV at −4 and 0.02 eV at −5. With self-interaction taken out, the study in r²SCAN traps a hole 2.53 eV from the valence-band top, at a charge of 0. Methods can differ by half an eV or more on such a carrier, even on one structure.", "The following capture's numbers are only for information, and aren't settled, since one of its two states isn't counted as stable. At a charge of +1 the defect can capture an electron from the conduction-band bottom, which frees 3.93 eV. The atoms then rearrange, by 25.3 amu^½ Å in mass-weighted distance, and give 1.17 eV to phonons, so the emission peaks at 2.76 eV. Of that relaxation, 0.24 eV is the correction for the cell's size, mostly for the ions' polarisation beyond it. The motion and its forces are only those within the cell. An atom moves by 1.5 Å or more, even to the nearest copy of the final structure. Any error in HSE06's gap passes into these energies. So this capture's relaxation probably includes a step from one well to another, which one pair of parabolas doesn't describe, and no phonon energy, Huang–Rhys factor, barrier or width is given. This capture is at the level (+1/0), 2.20 eV above the valence-band top and 3.93 eV below the conduction-band bottom. That isn't among the levels above, since the state at a charge of 0 misses being stable by 0.05 eV where it comes nearest. In that state, with one unpaired electron and 70% of the atoms' spin on one N, it has 5 N at 2.17 to 2.65 Å, where Si had 4 N at 1.74 Å (of which 1 N is now 3.81 Å away), and lies 1.8 Å off the site.", "Spin–orbit coupling is left out, and could move a level in the 6p shell of Bi by half an eV or more, though hardly one in its 6s shell. That near the conduction-band bottom, and at so high a charge, (−3/−5) may not lie in the gap at all, given the error of the correction for the cell's size. At a charge of −5 the correction for the cell's size is 5.6 eV. It takes the charge as a point, and hasn't been tested here at so high a charge, so what rests on that state is less sure than usual. The search stops at a charge of −5, though the defect may have room for more electrons. So a level may be missing where the Fermi level is high.", "In the study in r²SCAN, the last electron at a charge of −5 is bound hardly more deeply, if at all, than one that traps itself in the perfect crystal, which gains 0.35 eV with its self-interaction avoided. So it may belong or pass to the host, and that charge may not be stable. HSE06 often makes so wide a gap too narrow, by a few tenths of an eV or, in the widest, by over 2 eV, so levels may lie further from one edge or both than is given, and one just inside the true gap may be missed.", "At a charge of −5 it has moved so far that it is really an interstitial beside a vacancy."], "on DD-RSH-CAM": ["Our DFT code then relaxed the perfect cell and eight of the defect's structures in DD-RSH-CAM, on the same lattice. The perfect cell's atoms moved by up to 0.02 Å, which gained 0.04 eV, and the defect's structures were given the same moves beforehand. The valence-band top and the gap of 7.26 eV are DD-RSH-CAM's by our DFT code for the crystal's own cell, whose atoms were relaxed likewise, but on a k-mesh and with its symmetry kept. That widened the gap by 0.02 eV. DD-RSH-CAM's share of exact exchange falls from 100% at short range to 25% at long range, which is the inverse of the crystal's electronic permittivity, and is half way between at 0.3 Å.", "At each structure's end our DFT code searched for a lower electronic state, with the net spin free. The atoms were held in that search, so it can miss a state that is lower only once they have moved. For the states that count it found none more than 0.03 eV lower.", "With r²SCAN, VASP also relaxed the states that are stable or nearly so in a larger supercell, of 168 atoms whose images lie 13.4 Å apart, and corrected them likewise. That changed their energies by −0.03 eV at +1, 0.00 eV at 0, −0.04 eV at −1, −0.13 eV at −2, −0.22 eV at −3, −0.20 eV at −4 and −0.11 eV at −5. DD-RSH-CAM wasn't run in that cell, and its energies at those charges are given the same changes. Any other charge takes the change of the nearest one that was repeated without a trapped carrier. Where its own hole is spread and not trapped, that state takes the change of the one without it.", "As the Fermi level rises through the gap, the defect's charge goes from +1 to −1, then −3, then −5. (+1/−1) lies 2.94 eV above the valence-band top and 4.32 eV below the conduction-band bottom. It takes more than one electron at once, but there the charge 0 lies 0.03 eV higher, so near that a negative U isn't shown. (−1/−3) lies 6.08 eV above the valence-band top and 1.18 eV below the conduction-band bottom. It takes more than one electron at once, but there the charge −2 lies 0.10 eV higher, so near that a negative U isn't shown. (−3/−5) lies 6.57 eV above the valence-band top and 0.69 eV below the conduction-band bottom. It takes more than one electron at once, but there the charge −4 lies 0.07 eV higher, so near that a negative U isn't shown.", "Counting from the valence-band top, the study from r²SCAN's energies, in HSE06's gap of 6.1 eV, has (+1/0) unsettled at 1.60 eV; (0/−1) at 2.53 eV; (−1/−3) at 5.53 eV; (−3/−4) at 6.01 eV; (−4/−5) at 6.03 eV. That puts (0/−1) 3.60 eV, (−1/−3) 0.60 eV, (−3/−4) 0.13 eV and (−4/−5) 0.10 eV below HSE06's conduction-band bottom. That study's energy at a charge of 0 isn't plain r²SCAN's, whose self-interaction tends to spread a carrier. The trapped hole's energy is taken from its orbital, as calculated in the same structure without that carrier.", "At a charge of +1, it has 4 N at 1.99 to 2.03 Å, where Si had 4 N at 1.74 Å. At a charge of −1, it has 4 N at 2.16 to 2.62 Å, where Si had 4 N at 1.74 Å (of which 1 N is now 3.62 Å away), and lies 1.8 Å off the site. At a charge of −3, it has 3 N at 2.21 to 2.69 Å, where Si had 4 N at 1.74 Å (of which 2 N are now 3.04 to 3.71 Å away), and lies 1.9 Å off the site, and one N atom has moved 1.2 Å away from the defect's site. At a charge of −5, it has 3 N at 2.40 to 2.92 Å and 2 Si at 2.56 to 2.85 Å, where Si had 4 N at 1.74 Å and 1 Si at 3.02 Å (of which 2 N are now 2.94 to 3.78 Å away), and lies 1.9 Å off the site, and one N atom has moved 1.3 Å away from the defect's site.", "The defect's own relaxation in DD-RSH-CAM gained 0.07 eV at +1, 0.04 eV at 0, 0.03 eV at −1, 0.03 eV at −2, 0.04 eV at −3, 0.04 eV at −4 and 0.05 eV at −5. With self-interaction taken out, the study in r²SCAN traps a hole 2.53 eV from the valence-band top, at a charge of 0. Methods can differ by half an eV or more on such a carrier, even on one structure.", "The following capture's numbers are only for information, and aren't settled, since one of its two states isn't counted as stable. At a charge of +1 the defect can capture an electron from the conduction-band bottom, which frees 4.29 eV. The atoms then rearrange, by 24.8 amu^½ Å in mass-weighted distance, and give 1.18 eV to phonons, so the emission peaks at 3.11 eV. Of that relaxation, 0.24 eV is the correction for the cell's size, mostly for the ions' polarisation beyond it. The motion and its forces are only those within the cell. An atom moves by 1.5 Å or more, even to the nearest copy of the final structure. Any error in DD-RSH-CAM's gap passes into these energies. So this capture's relaxation probably includes a step from one well to another, which one pair of parabolas doesn't describe, and no phonon energy, Huang–Rhys factor, barrier or width is given. This capture is at the level (+1/0), 2.97 eV above the valence-band top and 4.29 eV below the conduction-band bottom. That isn't among the levels above, since the state at a charge of 0 misses being stable by 0.03 eV where it comes nearest. In that state, with one unpaired electron and 73% of the atoms' spin on one N, it has 4 N at 2.16 to 2.62 Å, where Si had 4 N at 1.74 Å (of which 1 N is now 3.79 Å away), and lies 1.8 Å off the site.", "Spin–orbit coupling is left out, and could move a level in the 6p shell of Bi by half an eV or more, though hardly one in its 6s shell. At a charge of −5 the correction for the cell's size is 5.5 eV. It takes the charge as a point, and hasn't been tested here at so high a charge, so what rests on that state is less sure than usual. The search stops at a charge of −5, though the defect may have room for more electrons. So a level may be missing where the Fermi level is high.", "In the study in r²SCAN, the last electron at a charge of −5 is bound hardly more deeply, if at all, than one that traps itself in the perfect crystal, which gains 0.35 eV with its self-interaction avoided. So it may belong or pass to the host, and that charge may not be stable."]}, "run_times": ["HSE06 single point, with a search for lower states, in our DFT code, 2 runs (84 atoms): 182 to 206 s each on 8 vCPUs (AMD EPYC, Intel Xeon).", "HSE06 relaxation, with a search for lower states, in our DFT code, 9 runs (84 atoms): 106 to 1,110 s each on 8 vCPUs (AMD EPYC, Intel Xeon).", "HSE06 band edges of the host in our DFT code (28 atoms): 16 s on 16 vCPUs (AMD EPYC).", "HSE06 relaxation of the host's own cell in our DFT code (28 atoms): 45 s on 8 vCPUs (AMD EPYC).", "HSE06 band edges of the host in our DFT code (28 atoms): 135 s on 8 vCPUs (Intel Xeon).", "DD-RSH-CAM single point, with a search for lower states, in our DFT code, 2 runs (84 atoms): 237 to 622 s each on 8 vCPUs (AMD EPYC, Intel Xeon).", "DD-RSH-CAM relaxation, with a search for lower states, in our DFT code, 9 runs (84 atoms): 117 to 2,248 s each on 8 vCPUs (AMD EPYC, Intel Xeon).", "DD-RSH-CAM band edges of the host in our DFT code (28 atoms): 34 s on 16 vCPUs (AMD EPYC).", "DD-RSH-CAM relaxation of the host's own cell in our DFT code (28 atoms): 90 s on 8 vCPUs (AMD EPYC).", "DD-RSH-CAM band edges of the host in our DFT code (28 atoms): 92 s on 8 vCPUs (AMD EPYC).", "HSE06 single point of a reference in our DFT code, 2 runs (2 atoms): 13 to 55 s each on 8 vCPUs (AMD EPYC, Intel Xeon).", "r²SCAN single point, with a search for lower states, in our DFT code, 7 runs (84 atoms): 33 to 240 s each on 8 vCPUs (AMD EPYC, Intel Xeon).", "r²SCAN single point of a reference in our DFT code, 2 runs (2 atoms): 3 to 7 s each on 8 vCPUs (AMD EPYC).", "G₀W₀ of the host in our DFT code (28 atoms): 11 s on 16 vCPUs (AMD EPYC).", "G₀W₀ of a doped supercell in our DFT code, 3 runs (84 atoms): 63 to 322 s each on 16 vCPUs (AMD EPYC, Intel Xeon)."]}